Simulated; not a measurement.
{"formula": "Na2Ti3O7", "space_group": "P2_1/m", "property": "relaxed structure and ground state", "method": {"name": "optB86b-vdW", "program": "VASP 6.6.1", "in_general": "The crystal is relaxed with density functional theory in VASP, a plane-wave PAW code, using optB86b-vdW, a nonlocal van der Waals functional, with spin. DFT starts from a learned potential's guess (PET-MAD or PET-OMat) where that lies near the starting structure, and from the starting structure too where the guess goes far. A few collinear magnetic orders are tried wherever a moment survives, and the relaxation keeps the starting symmetry unless such an order lowers it. All this is at 0 K, for perfectly ordered crystals, without zero-point energy, spin–orbit coupling or a Hubbard U. VASP gives the energies, forces and stresses, and our own optimiser moves the atoms and the cell, with the stress corrected for the finite cutoff."}, "structure": {"cell": {"a": 8.566, "b": 3.798, "c": 9.138, "beta": 101.8}, "sites": [["Na", "2e", -0.0007, 0.25, 0.1586], ["Na", "2e", 0.1831, 0.25, 0.5858], ["Ti", "2e", 0.5299, 0.25, 0.2797], ["Ti", "2e", 0.6473, 0.25, 0.9857], ["Ti", "2e", 0.7495, 0.25, 0.677], ["O", "2e", 0.3021, 0.25, 0.3159], ["O", "2e", 0.4143, 0.25, 0.0428], ["O", "2e", 0.5151, 0.25, 0.7541], ["O", "2e", 0.6466, 0.25, 0.4637], ["O", "2e", 0.7193, 0.25, 0.1891], ["O", "2e", 0.8264, 0.25, 0.9096], ["O", "2e", 0.9442, 0.25, 0.6518]], "relaxed_in": "optB86b-vdW", "starting_structure": "a measured one from the Crystallography Open Database", "before_relaxation": {"space_group": "P2_1/m", "cell": {"a": 8.571, "b": 3.804, "c": 9.135, "beta": 101.57}, "sites": [["Na", "2e", 0.008, 0.25, 0.154], ["Na", "2e", 0.182, 0.25, 0.595], ["Ti", "2e", 0.5278, 0.25, 0.2806], ["Ti", "2e", 0.642, 0.25, 0.9811], ["Ti", "2e", 0.7467, 0.25, 0.673], ["O", "2e", 0.291, 0.25, 0.313], ["O", "2e", 0.405, 0.25, 0.031], ["O", "2e", 0.497, 0.25, 0.745], ["O", "2e", 0.64, 0.25, 0.473], ["O", "2e", 0.721, 0.25, 0.195], ["O", "2e", 0.814, 0.25, 0.885], ["O", "2e", 0.938, 0.25, 0.645]]}}, "values": {"volume_Å3_per_atom": 12.13, "density_g_per_cm3": 3.44, "formation_energy_eV_per_atom": -2.943, "band_gap_eV": 3.12, "least_direct_gap_eV": 3.14, "magnetic_order": "none"}, "measured": ["Measured at an unlisted temperature: a = 8.571 Å, b = 3.804 Å, c = 9.135 Å and β = 101.57° (Andersson and Wadsley, Acta Crystallographica 14, 1245, 1961; COD 2310331). The relaxed volume is 0.3% smaller. In the measured cell, the relaxed fractional coordinates put every atom within 0.23 Å of its measured place."], "notes_on_the_results": {"notes": ["Relaxed Na₂Ti₃O₇: space group P2_1/m, 24 atoms in the primitive cell, 12.13 Å³ per atom, 3.44 g/cm³", "Neighbours: Na1 has 7 O at 2.45 to 2.70 Å. Na2 has 9 O (3 at 2.25 to 2.49 and 6 at 2.80 to 2.94 Å). Ti1 and Ti2 have 6 O at 1.77 to 2.19 Å [TiO₆ octahedron, uneven bonds, angles 78 to 105°]. Ti3 has 6 O (1 at 1.73 and 5 at 1.95 to 2.26 Å) [TiO₆ octahedron, uneven bonds, angles 77 to 104°]. O1 has 3 Ti (2 at 1.95 and 1 at 2.04 Å) and 2 Na at 2.70 and 2.85 Å. O2 has 4 Ti (2 at 1.97, 1 at 2.16 and 1 at 2.19 Å). O3 has 4 Ti (2 at 1.95, 1 at 2.19 and 1 at 2.26 Å, the nearest two 154° apart). O4 has 2 Ti at 1.77 and 1.97 Å (172° apart) and 2 Na at 2.49 Å. O5 has 2 Ti at 1.83 and 1.97 Å (107° apart) and 3 Na (1 at 2.47 and 2 at 2.80 Å). O6 has 2 Ti at 1.81 and 2.09 Å (106° apart) and 3 Na (1 at 2.45 and 2 at 2.57 Å). O7 has 1 Ti at 1.73 Å and 5 Na (1 at 2.25, 2 at 2.55 and 2 at 2.92 Å). The shortest Na–Ti distance is 3.03 Å, Ti–Ti 3.06 Å and Na–Na 3.47 Å.", "DFT ends in this structure both from the starting structure and from a learned potential's guess.", "Formation energy: −2.943 eV per atom, from bcc Na (space group Im-3m), ω-Ti (space group P6/mmm; optB86b-vdW puts this form 11 meV per atom lower than hcp Ti) and O₂ molecules.", "Magnetism: no moments survive from a start with parallel spins.", "Band gap (optB86b-vdW): 3.12 eV, indirect, from Γ to the zone-boundary point k = (0, 0, 0.5). The least direct gap is 3.14 eV, at Γ. Here k is in the reciprocal axes of the conventional cell."]}, "run_times": {"this_calculation": ["The learned potential PET-MAD, first guess at the structure, which DFT may not use (24 atoms): 17 s on 4 vCPUs (Intel Xeon).", "VASP, optB86b-vdW single point, 3 runs (24 atoms): from 77 s (16 k-points, spin-polarised, light settings) to 3.0 min (72 k-points) on 32 vCPUs (AMD EPYC), summing to 5.9 min.", "The learned potential PET-OMat, finite-difference Hessian to precondition DFT's relaxation, 2 runs (24 atoms): 10 to 14 s each on 4 vCPUs (AMD EPYC).", "VASP, optB86b-vdW relaxation, 2 runs (24 atoms): 3.6 min (16 k-points, 3 steps) and 6.2 min (12 k-points, 9 steps) on 32 vCPUs (AMD EPYC).", "VASP, optB86b-vdW single point with band energies (24 atoms, 36 k-points, bands at 129 k-points): 8.0 min on 32 vCPUs (AMD EPYC).", "Together these used 13 vCPU-hours."]}}